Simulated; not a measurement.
{"formula": "Y3Ir2AuIn3", "space_group": "P-62m", "property": "Bader charges", "method": {"name": "r²SCAN, with Bader's analysis of the density", "program": "our DFT code", "known_error": "In our tests on over 100 crystals, our DFT code's and VASP's mean charges of an element differed by 0.01 e in the median, and by about 0.3 e at most, in perchlorates, where our DFT code's match a calculation with all the electrons."}, "notes": ["A Bader charge is not an oxidation state: in a salt it's usually smaller, and in an alloy it also counts how the atoms share the space.", "Our own script averages the atoms' charges, and gives any maximum of the density on a bond between two like atoms of a non-metal or metalloid to those atoms.", "Electrons between the atoms, as in an electride, count as an atom's unless the density has a maximum there.", "The values leave out spin–orbit coupling."], "values": {"mean_charges_e": {"Y": 1.71, "Ir": -1.94, "Au": -1.42, "In": 0.06}, "mean_basin_volumes_Å3": {"Y": 15.3, "Ir": 29.3, "Au": 25.9, "In": 21.7}}, "structure": {"cell": {"a": 7.635, "c": 3.867}, "sites": [["Y", "3f", 0.4092, 0, 0], ["Ir", "2d", "1/3", "2/3", 0.5], ["Au", "1a", 0, 0, 0], ["In", "3g", 0.7315, 0, 0.5]], "relaxed_in": "r²SCAN", "starting_structure": "a calculated one from the Open Quantum Materials Database"}, "ground_state": {"method": "r²SCAN", "program": "our DFT code", "energy_above_hull_meV_per_atom": 23, "magnetic_order": "none"}, "run_times": {"this_property": ["Our DFT code, r²SCAN single point with Bader charges (9 atoms, 637 k-points): 31 s on 4 vCPUs (AMD EPYC)."]}}